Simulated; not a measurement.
{"guest": "Pd", "face": "NiSi₂(111)", "about": "Pd in place of Si, from the face inwards. That bears on whether it gathers at the face of a growing film of NiSi2, or is buried in it. The face was cut from the crystal with a = 5.44 Å, with Si outermost.", "method": "Plane-wave PAW DFT in VASP 6.6.1, with its usual datasets at 450 eV. rev-vdW-DF2 made the structures, from the proposals of the learned potential PET-MAD. RPBE, BEEF-vdW and r²SCAN+rVV10 are single points on those, with all lengths scaled to each one's own lattice. The face is an ideal one, in a small cell with no other defect, and energies are electronic unless they say otherwise. The slab is Ni16Si32, 10.9 Å thick with its lowest 16 atoms held, in a cell of 0.51 nm² by 24.5 Å. Its k-mesh is 3×3 for structures and 5×5 for energies, which are extrapolated from a Gaussian smearing of 0.2 eV, and have a dipole correction. The slab's runs have no spin, and each state was tested for a magnet from one start in rev-vdW-DF2. Against rev-vdW-DF2's, lengths are +0.8% in RPBE, +0.3% in BEEF-vdW, -1.0% in r²SCAN+rVV10. The guest is counted from solid Pd, and the atom that it replaces from solid Si, which needn't be in equilibrium with this compound.", "search": "One Si atom was replaced in each of 4 of its planes. At each site, PET-MAD relaxed 32 starts up to 1.5 Å off the site, and DFT the lowest one or two that stayed within 2.4 Å of it and left the other atoms on theirs. Any structure in which whole planes of the film had slid was set aside, even if lower, since these values are for the unfaulted film. The guest may be lower between the atoms, on top of the face, or where a neighbour has filled the site, none of which is sought here, and nor is any barrier.", "known_errors": ["Our check against measurements, mostly quoted ones, had only lone atoms in pure metals, with no halogen and only two on a lattice site. It added the interstitials' zero-point energies. For the deepest H's energy against the enthalpy of solution in the bulk, in 14 cases (H), rev-vdW-DF2 was off by a mean 0.11 eV (24% of their mean size), and by 21% in the changes between them, which met our mark. The first figure is 42% in RPBE, 52% in BEEF-vdW and 23% in r²SCAN+rVV10. For the face's state against the deepest, beside the enthalpy of segregation, in 15 cases (C, S, Si and H), rev-vdW-DF2 was off by a mean 0.29 eV (23% of their mean size), and by 56% in the changes between them, which missed our mark. The first figure is 25% in RPBE, 25% in BEEF-vdW and 30% in r²SCAN+rVV10. Those on a lattice site were off by 0.70 eV (50%) and 0.75 eV (79%), against measurements that we had marked beforehand as weak.", "In random samples, the differences between a case's states and tops moved by a mean 0.01 eV (1% of their mean size) and at most 0.10 eV, in 174 cases, with two more k-points each way in rev-vdW-DF2. Lone atoms' formation energies then moved by a mean 0.01 eV (1% of their mean size) and at most 0.14 eV, in 171 cases. The Bader charges' grid wasn't tested.", "Our DFT code, a second code with its own datasets, differed on the energies between states and tops by a mean 0.02 eV (1% of their mean size) and at most 0.14 eV, in 122 cases, and in r²SCAN+rVV10 by a mean 0.02 eV (1% of their mean size) and at most 0.15 eV, in 122 cases. It didn't repeat the formation energies.", "On lattice sites, a larger slab moved those differences in rev-vdW-DF2 by a mean 0.11 eV (13% of their mean size) and at most 0.53 eV, in 18 cases, and the formation energies by a mean 0.09 eV (5% of their mean size) and at most 0.59 eV, in 20 cases.", "Between the atoms, a larger slab moved those differences in rev-vdW-DF2 by a mean 0.08 eV (4% of their mean size) and at most 0.37 eV, in 9 cases, and the formation energies by a mean 0.05 eV (4% of their mean size) and at most 0.20 eV, in 9 cases.", "With three times the starts, on the same potential, 1 of 119 states and 1 of 15 tops were new or over 0.05 eV lower."], "sites": [{"site_under_the_outermost_atoms_Å": 0.0, "the_guest_lies": "in the site", "formation_energy_eV": {"rev-vdW-DF2": 0.51, "RPBE": 0.35, "BEEF-vdW": 0.4, "r²SCAN+rVV10": 0.65, "range": "0.30 eV, 63% of their mean size", "signs": "agree"}, "energy_over_that_at_4.6_Å_eV": {"rev-vdW-DF2": 1.11, "RPBE": 0.88, "BEEF-vdW": 0.9, "r²SCAN+rVV10": 1.08, "range": "0.23 eV, 23% of their mean size", "signs": "agree"}, "in_rev-vdW-DF2": {"move_off_the_site_Å": 0.01, "height_over_the_clean_face's_outermost_atoms_Å": -0.01, "nearest_neighbours_Å": {"Ni": [2.49, 2.49, 2.49], "Si": [2.54, 2.54, 2.54]}, "bader_charge_e": -0.36, "largest_move_of_a_film_atom_Å": 0.17, "it_and_its_neighbours_Å": "Pd 0.00 0.00 -0.01; Ni 0.00 -2.37 -0.77; Ni 2.06 1.19 -0.77; Ni -2.05 1.19 -0.77; Si -1.88 -1.09 -1.32; Si 0.00 2.17 -1.32; Si 1.88 -1.09 -1.32"}}, {"site_under_the_outermost_atoms_Å": 1.4, "the_guest_lies": "in the site", "formation_energy_eV": {"rev-vdW-DF2": -0.16, "RPBE": -0.13, "BEEF-vdW": -0.07, "r²SCAN+rVV10": 0.06, "range": "0.22 eV, 210% of their mean size", "signs": "differ"}, "energy_over_that_at_4.6_Å_eV": {"rev-vdW-DF2": 0.44, "RPBE": 0.41, "BEEF-vdW": 0.43, "r²SCAN+rVV10": 0.49, "range": "0.08 eV, 18% of their mean size", "signs": "agree"}, "in_rev-vdW-DF2": {"move_off_the_site_Å": 0.12, "height_over_the_clean_face's_outermost_atoms_Å": -1.56, "nearest_neighbours_Å": {"Ni": [2.51, 2.56, 2.56, 2.57], "Si": [2.52, 2.52, 2.52, 2.67, 2.67, 2.67]}, "bader_charge_e": -0.55, "largest_move_of_a_film_atom_Å": 0.27, "it_and_its_neighbours_Å": "Pd 0.00 0.00 -1.56; Ni 0.00 0.00 -4.07; Si -1.85 -1.07 -2.90; Si 1.85 -1.07 -2.90; Si 0.00 2.14 -2.90; Ni 0.00 2.34 -0.52; Ni 2.03 -1.17 -0.52; Ni -2.03 -1.17 -0.51; Si 0.00 -2.18 -0.03; Si -1.89 1.09 -0.03; Si 1.89 1.09 -0.03"}}, {"site_under_the_outermost_atoms_Å": 3.0, "the_guest_lies": "in the site", "formation_energy_eV": {"rev-vdW-DF2": -0.4, "RPBE": -0.36, "BEEF-vdW": -0.34, "r²SCAN+rVV10": -0.28, "range": "0.12 eV, 35% of their mean size", "signs": "agree"}, "energy_over_that_at_4.6_Å_eV": {"rev-vdW-DF2": 0.19, "RPBE": 0.17, "BEEF-vdW": 0.16, "r²SCAN+rVV10": 0.15, "range": "0.04 eV, 24% of their mean size", "signs": "agree"}, "in_rev-vdW-DF2": {"move_off_the_site_Å": 0.09, "height_over_the_clean_face's_outermost_atoms_Å": -2.94, "nearest_neighbours_Å": {"Ni": [2.55, 2.55, 2.55, 2.6], "Si": [2.58, 2.58, 2.58, 2.67, 2.67, 2.67]}, "bader_charge_e": -0.47, "largest_move_of_a_film_atom_Å": 0.37, "it_and_its_neighbours_Å": "Pd 0.00 0.00 -2.94; Ni 0.00 -2.36 -3.90; Ni -2.04 1.18 -3.90; Ni 2.04 1.18 -3.90; Si 0.00 -2.13 -1.50; Si 1.85 1.07 -1.50; Si -1.85 1.07 -1.50; Ni 0.00 0.00 -0.34; Si -1.86 -1.07 -4.53; Si 0.00 2.15 -4.53; Si 1.86 -1.07 -4.53"}}, {"site_under_the_outermost_atoms_Å": 4.6, "the_guest_lies": "in the site", "formation_energy_eV": {"rev-vdW-DF2": -0.59, "RPBE": -0.53, "BEEF-vdW": -0.5, "r²SCAN+rVV10": -0.43, "range": "0.16 eV, 31% of their mean size", "signs": "agree"}, "in_rev-vdW-DF2": {"move_off_the_site_Å": 0.0, "height_over_the_clean_face's_outermost_atoms_Å": -4.62, "nearest_neighbours_Å": {"Ni": [2.51, 2.56, 2.56, 2.56], "Si": [2.59, 2.59, 2.59, 2.63, 2.63, 2.63]}, "bader_charge_e": -0.49, "largest_move_of_a_film_atom_Å": 0.23, "it_and_its_neighbours_Å": "Pd 0.00 0.00 -4.62; Ni 0.00 0.00 -7.13; Ni -2.07 -1.19 -3.69; Ni 2.07 -1.19 -3.69; Ni 0.00 2.39 -3.69; Si -1.86 -1.07 -6.06; Si 1.86 -1.07 -6.06; Si 0.00 2.15 -6.06; Si 0.00 -2.14 -3.10; Si 1.86 1.07 -3.10; Si -1.86 1.07 -3.10"}}], "run_times": ["rev-vdW-DF2 single points on a crystal at several volumes in VASP, 3 runs (1 to 3 atoms): 374 to 471 s each on 16 vCPUs (AMD EPYC).", "RPBE single points on a crystal at several volumes in VASP, 3 runs (1 to 3 atoms): 23 to 51 s each on 16 vCPUs (AMD EPYC).", "BEEF-vdW single points on a crystal at several volumes in VASP, 3 runs (1 to 3 atoms): 225 to 430 s each on 16 vCPUs (AMD EPYC, Intel Xeon).", "r²SCAN+rVV10 single points on a crystal at several volumes in VASP, 3 runs (1 to 3 atoms): 84 to 367 s each on 16 vCPUs (AMD EPYC).", "a search with the learned potential PET-MAD, 5 runs (48 atoms): 30 to 62 s each on 16 vCPUs (AMD EPYC, Intel Xeon).", "rev-vdW-DF2 relaxation of a slab in VASP, with the learned potential PET-MAD choosing the steps, 6 runs (48 atoms): 324 to 464 s each on 16 vCPUs (AMD EPYC, Intel Xeon).", "rev-vdW-DF2 single point on a slab in VASP, with Bader's charges by critic2, 5 runs (48 atoms): 296 to 501 s each on 16 vCPUs (AMD EPYC, Intel Xeon).", "RPBE, BEEF-vdW and r²SCAN+rVV10 single points on a slab in VASP, 5 runs (48 atoms): 1,060 to 1,956 s each on 16 vCPUs (AMD EPYC, Intel Xeon).", "rev-vdW-DF2 test for spin in VASP, 5 runs (48 atoms): 472 to 802 s each on 16 vCPUs (AMD EPYC, Intel Xeon)."]}